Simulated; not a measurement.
{"formula": "Zr3WN6", "space_group": "Cmc2_1", "property": "piezoelectric response", "method": {"name": "r²SCAN, from the Berry phases and stresses of strained cells, the Born charges and the vibrations at Γ, at 0 K", "program": "dft", "known_error": "In our tests of r²SCAN on three crystals like wurtzite, d₃₃ was 2 to 20% from the measured one, and a soft crystal's coefficients, or those whose electrons' and atoms' parts largely cancel, can be much further off."}, "notes": ["The coefficients are the independent ones of one domain, in Voigt's notation, with x along a and y in the plane of a and b. e is for a held strain, and d for a free crystal. Both change sign in the inverted crystal.", "The values leave out spin–orbit coupling.", "The remaining notes are on the crystal's structure and ground state.", "The gap in r²SCAN is typically 20 to 30% too narrow, by our tests."], "structure": {"cell": {"a": 8.592, "b": 10.934, "c": 5.321}, "sites": [["Zr", "4a", 0, 0.0951, 0], ["Zr", "8b", 0.1953, 0.4041, 0.0538], ["W", "4a", 0, 0.299, 0.5816], ["N", "4a", 0, 0.2875, 0.2274], ["N", "4a", 0, 0.4568, 0.7186], ["N", "8b", 0.1616, 0.019, 0.2777], ["N", "8b", 0.1631, 0.2299, 0.7531]], "relaxed_in": "r²SCAN", "starting_structure": "a calculated one from the Alexandria database"}, "values": {"largest_longitudinal_e_C_per_m2": 0.7, "largest_longitudinal_d_pC_per_N": 2.1, "largest_shear_d_pC_per_N": 4.6, "size_of_hydrostatic_d_pC_per_N": 0.0, "largest_longitudinal_g_mV_m_per_N": 8.4, "largest_thickness_coupling_k2_percent": 0.4, "largest_shear_thickness_coupling_k2_percent": 0.6, "largest_clamped_film_e31f_C_per_m2": 0.61, "largest_harvesting_figure_GPa": 1.5, "e_C_per_m2": {"e15": 0.12, "e24": 0.23, "e31": 0.11, "e32": -0.43, "e33": 0.7}, "d_pC_per_N": {"d15": 2.0, "d24": 4.6, "d31": 0.3, "d32": -2.4, "d33": 2.1}, "elastic_constants_GPa": {"C11": 385, "C12": 94.4, "C13": 105, "C22": 290, "C23": 107, "C33": 437, "C44": 51.2, "C55": 61.1, "C66": 61.6}}, "ground_state": {"method": "r²SCAN", "program": "dft", "energy_above_hull_meV_per_atom": 0, "magnetic_order": "none"}, "notes_on_the_results": {"notes": ["The longitudinal e is largest in size along c, at +0.70 C/m². Of that, +0.96 comes from the electrons with the atoms held, and −0.26 from the atoms' shifts, to which the vibration at 697 cm⁻¹ (94% N, by kinetic energy) gives −0.62.", "A plate's most nearly longitudinal thickness vibration has a coupling k² of up to 0.4%, with the plate's normal along c. Along it, the static permittivity with the cell held is 28.3, and the stiffness against stretching is 437 GPa. A shear thickness vibration's k² is up to 0.6%, with the normal along b. Its motion is along (x, y, z) = (0.00, 0.00, 1.00), with an e of 0.23 C/m² in size and a stiffness at zero field of 51.2 GPa. The static permittivity along that normal is 20.6.", "In a film that its substrate holds in the plane, the transverse coefficient e₃₁,f, which is the charge on its faces for a stretch in the plane, is up to 0.61 C/m² in size, with the film's normal along c. With that normal, e₃₁,f is −0.61 C/m² for a stretch along (x, y, z) = (0.00, 1.00, 0.00), against −0.06 for one across that. Of the −0.61, −0.70 comes from the electrons with the atoms held, and +0.09 from the atoms' shifts, to which the vibration at 505 cm⁻¹ (97% N, by kinetic energy) gives +0.59. The harvesting figure e₃₁,f²/ε is up to 1.5 GPa, with the normal along c, where the film's relative permittivity is 28.5.", "In size, the largest longitudinal d is 2.1 pC/N, along c. The largest voltage coefficient g of a plate with electrodes on its faces, which is d over the free crystal's permittivity, both along its normal, is 8.4 mV m/N, along c. The largest shear coefficient of any cut is 4.6 pC/N in size, with the field along b, and the shear in a plane that contains the field. The hydrostatic coefficient, which is the polarisation that an equal pressure on all sides gives, is 0.0 pC/N in size. For a field along the polar axis, in whichever sense gives the larger result, the least of the three principal strain coefficients is −2.1 pC/N."]}, "run_times": {"this_property": ["r²SCAN DFPT Γ-point phonons, permittivity and Born charges with their ground state (20 atoms, 75 k-points, further k-points of its own for the field's response): 78 s on 16 vCPUs (AMD EPYC).", "r²SCAN single point with Berry-phase polarisation, 7 runs (20 atoms, 80 k-points): 19 to 29 s each on 4 vCPUs (AMD EPYC), summing to 3.0 min.", "Together these used 33 vCPU-minutes."]}}